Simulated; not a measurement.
{"formula": "C12H18N2S4", "space_group": "P2_1/c", "property": "band gap", "method": {"name": "HSE06, without phonons or spin–orbit coupling, but for the values that name the coupling", "program": "dft", "known_error": "In our tests on crystals of molecules or rare-gas atoms, HSE06's gap was 2 to 4.6 eV narrower than our G₀W₀'s and 3.8 narrower than one measured band gap, though 0.3 above one edge of absorption."}, "notes": ["HSE06's band edges were sought on its k-mesh, at points where the ground state's bands lie at or near their edges, and where its own levels pointed to a narrower gap. So a place that symmetry doesn't fix is usually taken from those bands, and is only rough.", "Coordinates of k are in the reciprocal axes of the conventional cell."], "values": {"band_gap_eV": 4.88, "gap_type": "indirect", "valence_top_at": "zone-boundary point k = (0.5, 0, 0)", "conduction_bottom_at": "near k = (0.27, 0.17, −0.66)", "least_direct_gap_eV": 4.93, "least_direct_gap_at": "near k = (0.37, 0, 0.23)", "band_gap_with_spin_orbit_eV": 4.88}, "structure": {"cell": {"a": 8.094, "b": 10.299, "c": 9.706, "beta": 119.19}, "sites": [["C", "4e", 0.051, 0.017, 0.4659], ["C", "4e", 0.2416, 0.5367, 0.0128], ["C", "4e", 0.2603, 0.0267, 0.9586], ["C", "4e", 0.2576, 0.5226, 0.7336], ["C", "4e", 0.2166, 0.1923, 0.1293], ["C", "4e", 0.3199, 0.158, 0.0388], ["H", "4e", -0.0025, 0.0884, 0.3713], ["H", "4e", 0.1085, 0.0222, 0.8775], ["H", "4e", 0.0674, 0.2132, 0.0466], ["H", "4e", 0.2921, 0.5996, 0.1161], ["H", "4e", 0.3338, 0.0028, 0.8928], ["H", "4e", 0.2887, 0.2329, 0.9493], ["H", "4e", 0.3458, 0.0398, 0.5364], ["H", "4e", 0.2751, 0.2182, 0.6964], ["H", "4e", 0.4729, 0.1595, 0.1177], ["N", "4e", 0.2176, 0.0953, 0.2387], ["S", "4e", 0.2483, 0.6402, 0.8621], ["S", "4e", 0.3228, 0.6017, 0.6047]], "relaxed_in": "r²SCAN+rVV10", "starting_structure": "a measured one from the Crystallography Open Database"}, "ground_state": {"method": "r²SCAN+rVV10", "program": "dft", "energy_above_hull_meV_per_atom": 178, "band_gap_eV": 3.94, "magnetic_order": "none"}, "notes_on_the_results": {"notes": ["At their nearest, the two edges' k-points lie 0.26 Å⁻¹ apart.", "Spin–orbit coupling doesn't change the gap in r²SCAN on this structure, and so is taken not to change HSE06's.", "The remaining notes are on the crystal's structure and ground state.", "Its volume ends 8% smaller than in the measured structure from which it began. The calculation leaves out thermal and zero-point expansion.", "Another structure of this formula, in space group P2_1/c too, made of separate C₆H₉NS₂ molecules, lies 65 meV per atom below the crystal."]}, "run_times": {"this_property": ["HSE06 single point with band energies (72 atoms, 8 k-points, bands at 6 k-points): 20 s on 32 vCPUs (AMD EPYC).", "r²SCAN single point, 2 runs (72 atoms): 6 s (16 k-points) and 13 s (60 k-points) on 16 vCPUs.", "r²SCAN single point with band energies, 2 runs (72 atoms, 16 k-points): 13 s (bands at 45 k-points) and 17 s (bands at 70 k-points) on 16 vCPUs (AMD EPYC).", "r²SCAN+SOC single point with band energies (72 atoms, 16 k-points, with a search for the band edges over many further k-points): 41 s on 16 vCPUs (Intel Xeon).", "Together these used 35 vCPU-minutes.", "Of these, the runs added for a study of the band edges with spin–orbit coupling (methods run: r²SCAN, r²SCAN+SOC) used 24 vCPU-minutes.", "A calculation may also rest on runs that weren't added for it."]}}